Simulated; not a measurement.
{"what": "the Si 2p, Hf 4f and O 1s XPS lines at a defect", "defect": "a vacancy of O", "place": "0.6 Å into the amorphous SiO₂ from interface 2, monoclinic HfO₂(001) over amorphous SiO₂", "stack": "monoclinic HfO₂(001) on amorphous SiO₂", "series": ["XPS lines: the O vacancy in a stack of monoclinic HfO₂(001) on amorphous SiO₂, by its depth at interface 2, monoclinic HfO₂(001) over amorphous SiO₂"], "model": "The clean cell has 267 atoms and is 11.5 × 11.6 Å in the plane. It repeats 13 Å of monoclinic HfO₂ and 14 Å of amorphous SiO₂, with no vacuum. The periodic stack has 13 Å of monoclinic HfO₂(001), at its own lattice, and 14 Å of amorphous SiO₂, with two abrupt interfaces and no hydrogen. The glass was melted and quenched between the crystal's faces, with springs to keep the crystal whole, on the learned potential NEP89, and then annealed on the learned potential PET-MAD, while a restraint kept the layers from polarising along the normal. This one was chosen from 8 that r²SCAN relaxed, by their energies, gaps, built-in fields and odd coordinations. r²SCAN aged it by keeping whichever of 377 local disturbances lowered it, and relaxed its atoms and its period. It is one model of many possible local structures.", "method": "XPS binding energies by ΔSCF in VASP 6.6.1, with plane waves to 420 eV and PAW potentials, in the screened hybrid HSE06, the meta-GGA r²SCAN and the GGA PBEsol, each self-consistent. A binding energy is the total energy with one core electron taken from one atom, less the ground state's, with the atoms held. The valence electrons relax about the hole. The hole is spherical and has no spin, and the other core electrons are frozen, so there are no multiplets, spin–orbit splittings, satellites or widths. The structures were relaxed beforehand in our DFT code's HSE06. The runs have the one k-point (¼, ¼, ¼). The electron leaves the cell, and the hole's periodic images are removed by this study's own solution of Komsa and Pasquarello's model, with the layers' calculated optical permittivities. That leaves a lone hole at its nearest interface, with the thick layer on each side going on for ever, and with any layer of under 8.5 Å between them as it is. No layer has free carriers. The defect has the lowest form that a search found near its site, from starts that were built by rule or proposed by learned potentials. It's named as it was built, and its bonds show what it became. Only a few of the added and near atoms have a hole. Most near ones were picked for a bond to an added atom or for the largest change of their potential in our DFT code, so they aren't typical. Each charge has the spin that a search for lower electronic states found in our DFT code, and keeps it with the hole. Of the charges that stayed at the defect, those given are up to three that HSE06 has lowest as the Fermi level crosses the gap of monoclinic HfO₂, with the one at its top, and the neutral one of a bare O vacancy. None under −4 was tried, and those over +4 only for some impurities and added protons. The defect's own images are removed by that model too, with static permittivities, and its cell is lined up with the clean stack at the far atoms. The PAW files are Hf_sv_GW, O and Si_GW. VASP's warning from BRMIX comes once, as a charged cell's run starts from neutral atoms' densities, and is harmless there. Where mixing didn't settle, a run went on by direct minimisation, and any error from FEXCP is that first try's.", "known_errors": "Against measurements, this study's HSE06 values (r²SCAN's at metals) were off on average by 0.32 eV (28.4%) in 55 shifts of atoms at interfaces or defects (with the right sign in 50 of the 51 of 0.3 eV or more), 0.33 eV (12.1%) in 16 shifts between layers (with the right sign in 16 of the 16 of 0.3 eV or more) and 0.42 eV (42% of a typical shift of 1 eV) in 38 lines counted from another element's or from a metal's Fermi level. Our marks are 25% with nine right signs in ten for each of the first two groups, and 0.5 eV for the third. By those, the first misses. Without GeO₂'s values, whose miss led us to change Ge's PAW file, the first group was 0.29 eV (26.6%) off, and the first misses. 49 more measured values have no calculated one. A measured peak's assignment to a bonding is itself often inferred, and some were measured on another shell, as Ga's and Ge's 3d. Of the shifts in the first two groups, Si's 36 were 0.20 eV (10.8%) off; O's 12 were 0.50 eV (32.1%) off. As a test of the frozen core, HSE06's shifts between gas molecules were set against all-electron ΔSCF in PySCF: Si 2p was, on average over 5 shifts, 0.26 eV (12%) too large; Hf 4f was, on average over 3 shifts, 0.29 eV (21%) too large; O 1s was, on average over 15 shifts, 0.02 eV (1%) off. In r²SCAN, a cell of twice the area moved six shifts in three clean stacks by up to 0.04 eV (4% of a shift of 1 eV), and a 4 × 4 mesh of k-points by up to 0.01. A shift between two layers includes this model's interface dipole. Its error can only be judged from the band offsets, which have the functional's own error too. In our DFT code's HSE06 its barrier for holes from monoclinic HfO₂ into amorphous SiO₂, as a mean over its interfaces, is 0.44 eV (43%) under the median of 2 laboratories' measurements. Over this study's defects the size checks average 0.02, 0.03 and 0.07 eV at charges 0, ±1 and ±2 (about 9, 3 and 6% of the initial-state changes), though far-reaching forms have none. At ±3 and ±4, where few have one, the correction for the defect's images averages 0.4 eV (25%). No higher charge has one, so those are the least sure. ", "notes": ["With the defect in charge +2, O137 lies 1.3 Å from its own site in the clean stack.", "An unpaired electron splits the lines of the atoms that it lies on, and the values are of the mean."], "conventions": "A shift is positive where the binding energy is higher, and counts from a layer's mean line in the clean stack: Si 2p from that of the amorphous SiO₂ and Hf 4f and O 1s from that of the monoclinic HfO₂. A mean line is that of the layer's regular inner atoms, with their mean initial state and the mean screening of up to three of them. A shift's initial-state part is that of the core's Kohn–Sham level in the ground state, and its final-state part is the rest, which comes from how the hole is screened. Each binding energy is calculated as a difference from the same line in a gas, and put on an absolute scale by the measured Si 2p at 107.3 eV in SiH₄ (as given in Ozaki, arXiv:1607.05544, 2016) and O 1s at 539.9 eV in H₂O (as given in Huang, J. Chem. Theory Comput., 20, 7990, 2024). A shift uses no measured value. The valence edge of monoclinic HfO₂ is its bulk's, at the layer's middle in the clean stack, in each functional's own bands, and a crystal's includes spin–orbit coupling. Its distance from this cell's last filled level is our DFT code's, with r²SCAN's for PBEsol. A measurement from the Fermi level is higher by that level's height over the edge. An IAO charge is an atom's charge in our DFT code's intrinsic atomic orbitals, in HSE06, without the hole. Atoms keep their numbers in the clean stack. A depth counts from the plane that divides two layers, which an interface's own atoms can lie on either side of. Interface 1 is monoclinic HfO₂(001) under amorphous SiO₂. Interface 2 is monoclinic HfO₂(001) over amorphous SiO₂. Added atoms follow the last. A change is an atom's binding energy with the defect, less its own in the clean stack. Places in Å count from the defect's centre, with z across the layers. A size check is what a cell of twice the area, relaxed again, would add to a line's initial-state part, going by the potential at that atom in our DFT code's HSE06. The values don't include it.", "mean_lines_of_the_clean_stack": [{"line": "Hf 4f", "layer": "monoclinic HfO₂", "inner_atoms": 30, "of_which_a_hole_counts_in_the_mean": 3, "shift_eV": "the zero", "Hf 4f binding energy from the valence edge of monoclinic HfO₂, less that of gaseous HfF₄ from the vacuum, eV": {"HSE06": -11.63, "r²SCAN": -10.85, "PBEsol": -10.58}, "standard_deviation_of_their_initial_state_shifts_in_PBEsol_eV": 0.09, "slope_of_the_layer's_initial_state_shifts_along_z_in_PBEsol_eV_per_nm": 0.04, "part of the line that is screening by the other layers, in the continuum model, eV": 0.05}, {"line": "O 1s", "layer": "monoclinic HfO₂", "inner_atoms": 50, "of_which_a_hole_counts_in_the_mean": 3, "shift_eV": "the zero", "O 1s binding energy from the valence edge of monoclinic HfO₂, eV": {"HSE06": 527.41, "r²SCAN": 528.12, "PBEsol": 528.53}, "standard_deviation_of_their_initial_state_shifts_in_PBEsol_eV": 0.21, "slope_of_the_layer's_initial_state_shifts_along_z_in_PBEsol_eV_per_nm": 0.04, "part of the line that is screening by the other layers, in the continuum model, eV": 0.05}, {"line": "Si 2p", "layer": "amorphous SiO₂", "inner_atoms": 20, "of_which_a_hole_counts_in_the_mean": 3, "shift_eV": "the zero", "Si 2p binding energy from the valence edge of monoclinic HfO₂, eV": {"HSE06": 100.25, "r²SCAN": 100.96, "PBEsol": 101.05}, "standard_deviation_of_their_initial_state_shifts_in_PBEsol_eV": 0.18, "slope_of_the_layer's_initial_state_shifts_along_z_in_PBEsol_eV_per_nm": 0.07, "part of the line that is screening by the other layers, in the continuum model, eV": -0.1}, {"line": "O 1s", "layer": "amorphous SiO₂", "inner_atoms": 38, "of_which_a_hole_counts_in_the_mean": 3, "shift_eV": {"HSE06": 1.82, "r²SCAN": 1.88, "PBEsol": 1.8}, "O 1s binding energy from the valence edge of monoclinic HfO₂, eV": {"HSE06": 529.23, "r²SCAN": 530.0, "PBEsol": 530.33}, "standard_deviation_of_their_initial_state_shifts_in_PBEsol_eV": 0.17, "slope_of_the_layer's_initial_state_shifts_along_z_in_PBEsol_eV_per_nm": 0.07, "part of the line that is screening by the other layers, in the continuum model, eV": -0.1}], "the_same_atoms_in_the_clean_stack": [{"atom": "Si172", "place": "0.8 Å into the amorphous SiO₂ from interface 2", "bonds_angstrom": {"O139": 1.591, "O229": 1.611, "O230": 1.619, "O193": 1.647}, "iao_charge": 1.74, "Si 2p shift, eV": {"HSE06": -0.82, "r²SCAN": -0.84, "PBEsol": -0.84}, "parts_of_PBEsol's_shift_eV": {"initial_state": -0.4, "final_state": -0.44}}, {"atom": "Hf1", "place": "1.0 Å into the monoclinic HfO₂ from interface 2", "bonds_angstrom": {"O127": 2.055, "O139": 2.056, "O252": 2.102, "O217": 2.127, "O115": 2.204, "O258": 2.241, "O103": 2.254}, "iao_charge": 1.62, "Hf 4f shift, eV": {"HSE06": 0.36, "r²SCAN": 0.35, "PBEsol": 0.32}, "parts_of_PBEsol's_shift_eV": {"initial_state": 0.15, "final_state": 0.17}}, {"atom": "O137", "place": "0.2 Å into the monoclinic HfO₂ from interface 2", "bonds_angstrom": {"Si180": 1.624, "Hf10": 2.077, "Hf4": 2.478}, "bond_angles_degrees": [89, 107, 146], "iao_charge": -0.87, "O 1s shift, eV": {"HSE06": 0.46, "r²SCAN": 0.5, "PBEsol": 0.43}, "parts_of_PBEsol's_shift_eV": {"initial_state": -0.17, "final_state": 0.6}}], "with_the_defect": [{"charge": "+2", "net_spin_moment_mu_B": 0, "Fermi levels at which our DFT code's HSE06 has it lowest of the charges that stayed at the defect, in eV over the valence edge of monoclinic HfO₂ where that layer comes nearest, in a gap of 5.68 eV": [0.0, 3.56], "place": "0.6 Å into the amorphous SiO₂ from interface 2", "new_bonds_angstrom": {"O137–Si172": 1.7}, "broken_bonds_angstrom": {"Hf4–O137": 3.94}, "atoms_with_a_hole": [{"atom": "Si172", "which": "1.8 Å from the defect's centre", "place": "1.1 Å into the amorphous SiO₂ from interface 2", "bonds_angstrom": {"O230": 1.576, "O229": 1.587, "O193": 1.638, "O137": 1.7}, "iao_charge": 1.78, "Si 2p shift, eV": {"HSE06": 0.88, "r²SCAN": 0.81, "PBEsol": 0.72}, "parts_of_PBEsol's_shift_eV": {"initial_state": 1.11, "final_state": -0.39}, "change_eV": {"HSE06": 1.7, "r²SCAN": 1.66, "PBEsol": 1.55}, "parts_of_PBEsol's_change_eV": {"initial_state": 1.51, "final_state": 0.04}, "size_check_eV": -0.02}, {"atom": "Hf1", "which": "2.3 Å from the defect's centre", "place": "1.1 Å into the monoclinic HfO₂ from interface 2", "bonds_angstrom": {"O115": 2.0, "O127": 2.067, "O217": 2.07, "O252": 2.088, "O258": 2.172, "O103": 2.178}, "iao_charge": 1.6, "Hf 4f shift, eV": {"HSE06": 1.16, "r²SCAN": 1.09, "PBEsol": 1.02}, "parts_of_PBEsol's_shift_eV": {"initial_state": 0.89, "final_state": 0.13}, "change_eV": {"HSE06": 0.79, "r²SCAN": 0.75, "PBEsol": 0.71}, "parts_of_PBEsol's_change_eV": {"initial_state": 0.75, "final_state": -0.04}, "size_check_eV": -0.03}, {"atom": "O137", "which": "1.6 Å from the defect's centre", "place": "0.5 Å into the amorphous SiO₂ from interface 2", "bonds_angstrom": {"Si172": 1.7, "Si180": 1.705, "Hf10": 2.43}, "bond_angles_degrees": [90, 119, 150], "iao_charge": -0.88, "O 1s shift, eV": {"HSE06": 3.22, "r²SCAN": 3.21, "PBEsol": 2.99}, "parts_of_PBEsol's_shift_eV": {"initial_state": 2.12, "final_state": 0.87}, "change_eV": {"HSE06": 2.75, "r²SCAN": 2.72, "PBEsol": 2.56}, "parts_of_PBEsol's_change_eV": {"initial_state": 2.29, "final_state": 0.27}, "size_check_eV": -0.04}], "near_atoms_angstrom": {"O137": [1.36, -0.82, 0.15], "Si172": [0.03, -1.7, -0.44], "O230": [-1.22, -0.94, -1.03], "Hf1": [-0.18, 1.44, 1.73], "O258": [-2.02, 1.04, 0.65], "Si180": [2.46, 0.48, 0.02], "O217": [1.74, 1.58, 0.98], "O127": [0.41, -0.39, 2.49], "O193": [-0.48, -2.49, 0.9], "O200": [0.6, 1.94, -1.92], "O252": [-0.21, 3.08, 0.44], "O229": [0.68, -2.61, -1.56], "O144": [2.75, 0.75, -1.52], "Si169": [-0.34, 3.03, -1.19], "Si182": [-2.4, -0.89, -2.16], "Hf10": [1.38, -2.2, 2.15], "Si173": [-2.82, 1.71, -0.73]}, "PBEsol's initial-state changes of the near atoms' lines, with no hole, eV": {"O137 1s": 2.29, "Si172 2p": 1.51, "O230 1s": 0.77, "Hf1 4f": 0.75, "O258 1s": 0.94, "Si180 2p": 1.34, "O217 1s": 0.68, "O127 1s": 0.79, "O193 1s": 0.97, "O200 1s": 0.92, "O252 1s": 0.65, "O229 1s": 0.85, "O144 1s": 0.73, "Si169 2p": 0.62, "Si182 2p": 0.67, "Hf10 4f": 1.07, "Si173 2p": 0.6}}, {"charge": "0", "net_spin_moment_mu_B": 0, "Fermi levels at which our DFT code's HSE06 has it lowest of the charges that stayed at the defect, in eV over the valence edge of monoclinic HfO₂ where that layer comes nearest, in a gap of 5.68 eV": [3.57, 5.27], "place": "0.6 Å into the amorphous SiO₂ from interface 2", "atoms_with_a_hole": [{"atom": "Si172", "which": "1.3 Å from the defect's centre", "place": "0.7 Å into the amorphous SiO₂ from interface 2", "bonds_angstrom": {"O229": 1.662, "O230": 1.684, "O193": 1.714, "Hf1": 3.083}, "iao_charge": 0.97, "Si 2p shift, eV": {"HSE06": -2.14, "r²SCAN": -2.21, "PBEsol": -2.03}, "parts_of_PBEsol's_shift_eV": {"initial_state": -1.02, "final_state": -1.01}, "change_eV": {"HSE06": -1.32, "r²SCAN": -1.37, "PBEsol": -1.19}, "parts_of_PBEsol's_change_eV": {"initial_state": -0.62, "final_state": -0.57}, "size_check_eV": 0.0}, {"atom": "Hf1", "which": "2.1 Å from the defect's centre", "place": "1.0 Å into the monoclinic HfO₂ from interface 2", "bonds_angstrom": {"O127": 2.034, "O217": 2.107, "O252": 2.113, "O115": 2.171, "O258": 2.185, "O103": 2.241, "Si172": 3.083}, "iao_charge": 1.51, "Hf 4f shift, eV": {"HSE06": 0.33, "r²SCAN": 0.29, "PBEsol": 0.3}, "parts_of_PBEsol's_shift_eV": {"initial_state": 0.33, "final_state": -0.03}, "change_eV": {"HSE06": -0.04, "r²SCAN": -0.05, "PBEsol": -0.02}, "parts_of_PBEsol's_change_eV": {"initial_state": 0.18, "final_state": -0.2}, "size_check_eV": -0.02}, {"atom": "O137", "which": "2.8 Å from the defect's centre", "place": "0.2 Å into the monoclinic HfO₂ from interface 2", "bonds_angstrom": {"Si180": 1.62, "Hf10": 2.084, "Hf4": 2.482}, "bond_angles_degrees": [88, 107, 148], "iao_charge": -0.87, "O 1s shift, eV": {"HSE06": 0.41, "r²SCAN": 0.43, "PBEsol": 0.37}, "parts_of_PBEsol's_shift_eV": {"initial_state": -0.17, "final_state": 0.54}, "change_eV": {"HSE06": -0.06, "r²SCAN": -0.06, "PBEsol": -0.06}, "parts_of_PBEsol's_change_eV": {"initial_state": -0.01, "final_state": -0.05}, "size_check_eV": -0.01}], "near_atoms_angstrom": {"Si172": [-0.44, -1.27, -0.08], "Hf1": [-0.16, 1.3, 1.6], "O229": [0.58, -2.06, -1.14], "O258": [-2.14, 1.12, 0.7], "O217": [1.86, 1.56, 1.05], "O230": [-1.99, -1.68, -0.6], "O127": [0.49, -0.34, 2.61], "O193": [-0.49, -2.42, 1.19], "Si180": [2.72, 0.48, 0.16], "O137": [2.49, -0.98, 0.82], "O200": [0.64, 2.07, -2.02], "O252": [-0.18, 3.04, 0.4], "O144": [2.66, 0.65, -1.44], "Si169": [-0.32, 3.07, -1.21], "Hf10": [1.43, -2.14, 2.2], "Si173": [-2.84, 1.7, -0.73], "O148": [-2.97, 0.44, -1.75]}, "PBEsol's initial-state changes of the near atoms' lines, with no hole, eV": {"Si172 2p": -0.62, "Hf1 4f": 0.18, "O229 1s": -0.38, "O258 1s": 0.19, "O217 1s": 0.07, "O230 1s": -0.28, "O127 1s": 0.1, "O193 1s": -0.36, "Si180 2p": -0.03, "O137 1s": -0.01, "O200 1s": 0.12, "O252 1s": 0.01, "O144 1s": 0.06, "Si169 2p": 0.05, "Hf10 4f": -0.07, "Si173 2p": 0.05, "O148 1s": -0.06}}, {"charge": "−1", "net_spin_moment_mu_B": 1, "hirshfeld_spins_in_dft's_HSE06": {"Hf1": 0.37, "Hf7": 0.23}, "Fermi levels at which our DFT code's HSE06 has it lowest of the charges that stayed at the defect, in eV over the valence edge of monoclinic HfO₂ where that layer comes nearest, in a gap of 5.68 eV": [5.28, 5.68], "place": "0.6 Å into the amorphous SiO₂ from interface 2", "new_bonds_angstrom": {"Hf1–Si172": 2.86}, "atoms_with_a_hole": [{"atom": "Si172", "which": "1.3 Å from the defect's centre", "place": "0.6 Å into the amorphous SiO₂ from interface 2", "bonds_angstrom": {"O230": 1.679, "O229": 1.686, "O193": 1.714, "Hf1": 2.863}, "iao_charge": 0.97, "Si 2p shift, eV": {"HSE06": -2.61, "r²SCAN": -2.69, "PBEsol": -2.47}, "parts_of_PBEsol's_shift_eV": {"initial_state": -1.35, "final_state": -1.12}, "change_eV": {"HSE06": -1.79, "r²SCAN": -1.84, "PBEsol": -1.63}, "parts_of_PBEsol's_change_eV": {"initial_state": -0.95, "final_state": -0.68}, "size_check_eV": 0.02}, {"atom": "Hf1", "which": "2.0 Å from the defect's centre", "place": "0.9 Å into the monoclinic HfO₂ from interface 2", "bonds_angstrom": {"O127": 2.065, "O217": 2.187, "O252": 2.187, "O258": 2.192, "O103": 2.256, "O115": 2.327, "Si172": 2.863}, "iao_charge": 1.25, "Hf 4f shift, eV": {"HSE06": -1.38, "r²SCAN": -1.26, "PBEsol": -1.0}, "parts_of_PBEsol's_shift_eV": {"initial_state": -0.55, "final_state": -0.45}, "change_eV": {"HSE06": -1.74, "r²SCAN": -1.61, "PBEsol": -1.32}, "parts_of_PBEsol's_change_eV": {"initial_state": -0.69, "final_state": -0.63}, "size_check_eV": 0.0}, {"atom": "O137", "which": "2.8 Å from the defect's centre", "place": "0.2 Å into the monoclinic HfO₂ from interface 2", "bonds_angstrom": {"Si180": 1.619, "Hf10": 2.084, "Hf4": 2.52}, "bond_angles_degrees": [88, 108, 146], "iao_charge": -0.88, "O 1s shift, eV": {"HSE06": 0.0, "r²SCAN": 0.04, "PBEsol": 0.0}, "parts_of_PBEsol's_shift_eV": {"initial_state": -0.53, "final_state": 0.53}, "change_eV": {"HSE06": -0.46, "r²SCAN": -0.46, "PBEsol": -0.43}, "parts_of_PBEsol's_change_eV": {"initial_state": -0.36, "final_state": -0.07}, "size_check_eV": 0.09}], "near_atoms_angstrom": {"Si172": [-0.51, -1.23, 0.03], "Hf1": [-0.23, 1.19, 1.54], "O229": [0.54, -1.98, -1.05], "O258": [-2.22, 1.28, 0.62], "O230": [-2.02, -1.61, -0.61], "O217": [1.87, 1.55, 1.06], "O127": [0.55, -0.35, 2.66], "Si180": [2.72, 0.48, 0.17], "O193": [-0.51, -2.46, 1.22], "O137": [2.51, -0.99, 0.83], "O200": [0.64, 2.11, -2.01], "O144": [2.65, 0.65, -1.43], "O252": [-0.2, 3.07, 0.42], "Si169": [-0.33, 3.11, -1.2], "Hf10": [1.44, -2.13, 2.21], "Si173": [-2.88, 1.81, -0.8], "Si182": [-2.73, -1.07, -1.95]}, "PBEsol's initial-state changes of the near atoms' lines, with no hole, eV": {"Si172 2p": -0.95, "Hf1 4f": -0.69, "O229 1s": -0.78, "O258 1s": -0.46, "O230 1s": -0.62, "O217 1s": -0.37, "O127 1s": -0.26, "Si180 2p": -0.4, "O193 1s": -0.68, "O137 1s": -0.36, "O200 1s": -0.2, "O144 1s": -0.24, "O252 1s": -0.38, "Si169 2p": -0.3, "Hf10 4f": -0.43, "Si173 2p": -0.43, "Si182 2p": -0.36}}], "agreement_of_the_functionals_on_the_changes": {"margin": 0.1, "all methods": {"on_each_atom's_sign": {"agree": 7, "disagree": 0, "too_close_to_tell": 2}, "on_each_pair's_order": {"agree": 34, "disagree": 0, "too_close_to_tell": 2}}, "r²SCAN against HSE06": {"on_each_atom's_sign": {"agree": 7, "disagree": 0, "too_close_to_tell": 2}, "on_each_pair's_order": {"agree": 34, "disagree": 0, "too_close_to_tell": 2}, "mean_difference": -0.01, "mean_absolute_difference_as_percent_of_the_mean_size": 3.3, "mean_absolute_difference_in_changes_between_atoms_as_percent_of_their_mean_size": 3.0}, "PBEsol against HSE06": {"on_each_atom's_sign": {"agree": 7, "disagree": 0, "too_close_to_tell": 2}, "on_each_pair's_order": {"agree": 34, "disagree": 0, "too_close_to_tell": 2}, "mean_difference": 0.0378, "mean_absolute_difference_as_percent_of_the_mean_size": 11.1, "mean_absolute_difference_in_changes_between_atoms_as_percent_of_their_mean_size": 11.5}}, "median minutes for one hole on 32 CPUs, with each functional starting from the last one's orbitals": {"PBEsol": 7.8, "r²SCAN": 8.4, "HSE06": 41.7}, "run_times": ["single points of the ground state in VASP, in PBEsol, then r²SCAN, then HSE06, 4 runs (266 to 267 atoms): 5,271 to 10,440 s each on 32 vCPUs (AMD EPYC, Intel Xeon).", "single points with a core hole in VASP, in PBEsol, then r²SCAN, then HSE06, 24 runs (266 to 267 atoms): 2,412 to 8,359 s each on 32 vCPUs (AMD EPYC, Intel Xeon).", "single points with a core hole in VASP, in PBEsol, then r²SCAN (266 atoms): 2,025 s on 32 vCPUs (AMD EPYC)."]}